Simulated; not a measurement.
{"material": "amorphous Hf₇₉La₂₁ oxynitride with 7% N", "nominal_atomic_percent": {"Hf": 27.91, "La": 7.42, "N": 4.53, "O": 60.15}, "how_its_cells_were_made": "The learned potential PET-MAD-S 1.6 cooled 6 melts of about 100 atoms (starting temperature 4400 to 4500 K) at 97 to 99 K/ps, with its pressure corrected to DFT's, to 45% of their starting temperature, and then to 300 K in a few ps. VASP, in r²SCAN+rVV10 without spin, then relaxed each glass's atoms and volume at 0 K. Springs kept the hot anions from pairing. So fast a quench leaves more disorder than a real glass has, and the composition may really crystallise or unmix.", "cell": "Number 3 of 6. One cell's values scatter about the glass's.", "atoms_in_the_cell": {"Hf": 28, "La": 7, "N": 5, "O": 59}, "structure": {"method": "A learned potential's quench, last relaxed in r²SCAN+rVV10 by our DFT code.", "cubic_cell_side_angstrom": 11.037, "positions_angstrom": {"Hf": [[3.91, 8.51, 2.64], [10.85, 10.45, 2.78], [4.58, 2.57, 8.25], [7.68, 7.0, 3.85], [2.06, 6.26, 5.62], [3.83, 7.38, 8.52], [9.08, 2.26, 3.89], [2.98, 0.69, 2.56], [10.01, 2.79, 9.38], [1.77, 1.11, 8.69], [9.8, 7.79, 1.16], [5.94, 5.15, 6.88], [1.82, 9.43, 0.11], [5.04, 6.33, 0.59], [4.93, 10.36, 7.66], [9.62, 5.05, 6.65], [7.43, 2.16, 6.51], [5.05, 7.68, 5.6], [4.47, 1.27, 10.92], [1.88, 5.94, 2.41], [0.52, 7.91, 8.21], [9.89, 10.0, 10.05], [10.46, 7.88, 4.95], [10.42, 0.19, 6.49], [0.41, 2.88, 1.15], [9.3, 4.84, 2.0], [6.51, 8.97, 10.7], [7.34, 0.88, 9.57]], "La": [[7.27, 4.6, 9.94], [2.06, 4.55, 9.58], [6.6, 10.53, 4.46], [1.49, 2.89, 5.43], [2.49, 10.07, 5.31], [5.57, 3.71, 3.02], [7.94, 8.04, 7.59]], "N": [[10.95, 9.63, 0.86], [9.62, 3.7, 0.28], [8.18, 6.58, 1.9], [7.79, 5.38, 7.6], [3.8, 0.62, 8.88]], "O": [[10.9, 9.94, 4.9], [0.6, 4.97, 6.06], [5.9, 8.24, 3.78], [2.81, 1.45, 4.32], [1.77, 4.3, 1.14], [1.92, 9.95, 2.95], [6.58, 6.92, 10.33], [10.79, 1.67, 7.86], [2.18, 8.48, 9.38], [7.89, 3.71, 2.92], [10.4, 7.86, 9.91], [8.39, 8.41, 5.13], [0.85, 10.7, 9.76], [0.97, 1.16, 2.01], [5.7, 7.08, 7.55], [4.38, 1.99, 1.81], [6.13, 11.02, 10.97], [5.24, 8.35, 1.1], [4.04, 6.21, 2.34], [10.56, 3.45, 2.95], [10.93, 6.14, 1.58], [1.13, 8.09, 6.2], [10.03, 7.07, 6.98], [6.27, 9.21, 6.39], [1.49, 0.27, 6.9], [3.95, 6.0, 6.35], [3.51, 2.87, 10.14], [0.92, 6.91, 3.95], [3.67, 6.23, 10.22], [4.6, 0.03, 5.86], [2.45, 4.85, 4.08], [8.14, 2.58, 8.52], [9.24, 0.88, 10.24], [5.89, 4.59, 0.93], [1.96, 6.4, 7.97], [5.61, 3.15, 6.45], [9.16, 0.53, 2.92], [6.27, 5.94, 4.92], [3.36, 7.85, 4.48], [6.24, 0.96, 7.81], [10.28, 9.63, 7.92], [5.15, 4.51, 8.64], [7.05, 1.84, 4.49], [2.62, 2.9, 7.68], [8.41, 9.08, 0.32], [7.72, 9.93, 9.1], [9.92, 8.55, 3.01], [6.0, 2.35, 10.02], [8.43, 0.42, 6.26], [10.45, 4.47, 8.47], [10.73, 1.52, 4.94], [0.84, 2.43, 10.19], [4.45, 10.39, 3.15], [8.93, 3.3, 5.77], [3.16, 10.83, 0.59], [5.02, 8.94, 9.26], [2.35, 7.85, 1.39], [3.71, 8.75, 6.97], [9.29, 6.0, 4.62]]}}, "density": {"method": "The volume that VASP's r²SCAN+rVV10 gave after the learned potential's quench.", "known_error": "It was 4% from the measured density (root mean square) in 45 oxide glasses and dense films.", "g_per_cm3": 8.63}, "thermal_conductivity": {"method": "Calculated by the harmonic theory of Allen and Feldman, in r²SCAN+rVV10 without spin, by our plane-wave PAW DFT code. That relaxed the cell's atoms again at its volume, to 0.003 eV/Å, and found its force constants by perturbation theory, at 500 eV and Γ. They were interpolated to 4×4×4 wavevectors, with the long-ranged forces of the Born charges. A mode's diffusivity sums its couplings to the others by the heat flux, and we gave that sum's delta function a Gaussian's standard deviation of 1.1 meV, which is four spacings of the lower half of the modes. The modes have Bose–Einstein statistics, and the structure is frozen at every temperature. Anharmonicity, the long free paths of sound waves, any electrons' heat and a film's interfaces are left out.", "known_error": "It usually reads low, and it failed its check on films. For about 55 bulk oxide glasses at room temperature, it gave a median 0.8 of the measured value, and 0.65 to 1.1 for eight in ten. About a quarter of those were measured as diffusivities, which we multiplied by our own heat capacities. For 19 oxide and nitride films the median was 0.8 too, but that range was 0.5 to 1.6, and it predicted the changes between one laboratory's films no better than assuming none. In–Zn and In–Ga–Zn oxides read 0.45 to 0.75, and no oxide of Hf or Zr could be checked. Other temperatures are nearly unchecked, and the cold values can be much lower still, as Si₃N₄'s was at 100 K.", "at_300_k_w_per_m_k": 0.74, "along_x_y_and_z_at_300_k_w_per_m_k": [0.759, 0.754, 0.706], "by_temperature_w_per_m_k": {"100 K": 0.379, "150 K": 0.514, "200 K": 0.615, "250 K": 0.688, "300 K": 0.74, "400 K": 0.803, "500 K": 0.838, "600 K": 0.859}}, "dielectric_response": {"method": "Perturbation theory in r²SCAN+rVV10 by our DFT code, on a shifted 2×2×2 mesh, with the ions' part from the harmonic modes at Γ. One soft mode can dominate that part in a cell.", "known_error": "These weren't themselves checked against measurements. In 356 oxide cells both constants were a median 2% above those of a method in VASP, whose static constant erred by about 25% against measured oxides. That one was 1.6 to 1.8 times too high for five of nine films with much La or Zr, and only 0.4 to 0.6 of the four highest measured constants, those of Nb₂O₅, SrTa₂O₆, LaLuO₃ and a bismuth borate.", "electronic_dielectric_constant": 4.47, "static_dielectric_constant": 22.8, "mean_born_charges_e": {"Hf": 4.9, "La": 4.28, "N": -3.19, "O": -2.56}}, "run_times": ["r²SCAN+rVV10 relaxation, perturbation theory with a field and Allen–Feldman sums in our DFT code (99 atoms): 1,008 s on 16 vCPUs (AMD EPYC)."]}